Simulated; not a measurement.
{"material": "amorphous SiO₂/largely crystalline HfO₂ with an oxide layer of 75% Pb and 25% Sc", "family": "dipole layers between amorphous silica and largely crystalline hafnia", "design": {"dopant": "Sc", "codopant": "Pb", "share": 75}, "added_cations_1e14_per_cm2": {"Pb": 5.44, "Sc": 1.81}, "method": "Learned potentials made this structure. NEP89 quenched the two films, and PET-MAD relaxed them, and then, with every mass set to 25 u, melted the middle of the stack at 5000 K, held it at 3200 K for 4.5 ps, cooled it to 1400 K in 9 ps and then to 100 K, and relaxed it. r²SCAN at 500 eV (PAW, Γ point, dipole correction) then relaxed it for up to 12 steps, towards 0.12 eV/Å. Atoms tagged 0 stayed where the potentials put them, and those tagged 2 moved as one body. The undoped stacks' and crystalline oxides' values were calculated beforehand in the DFT code, with the same PAW files. A threshold shift is the vacuum step of a blank, which is the same stack with a layer of HfO₂, less this stack's.", "check_against_measurements": "This method missed its check: for six elements, differences between mean shifts were 0.32 V off, where 0.25 was allowed and predicting no change gives 0.44. That supports a large change's direction, and not its size. The other quantities are unchecked. No measured shift was compared for Pb. Measured with Sc alone, in other stacks: −0.05 V for a whole film of its oxide, with fixed charge taken out (Adachi et al., ECS Transactions 11(4), 157, 2007).", "limits": "There is no silicon channel, gate metal or fixed charge, and the layer was put at the interface by hand. The potentials have no explicit long-range electrostatics. PET-MAD's energies favour large dipoles more than r²SCAN's do, so it probably exaggerates differences between layers. The slab's free faces can set its gap. The melt's height is fixed by an assumed volume for each oxide, which the added thickness mostly repeats.", "note": "This is one small glass. Its step scatters from glass to glass by 0.6 to 1.2 V, depending on the layer, so only the mean of many is a prediction. A state's shares are as the DFT code divides it among the atoms, and another division would give other shares.", "zero_of_the_shifts": "The blank only adds HfO₂ to HfO₂, which should shift nothing, yet its vacuum step lies 0.26 ± 0.05 V from that of the stack with no layer, for an unknown cause. So the zero of these shifts is unsure by about that much, and those from the blank were mostly more negative than the measured ones.", "threshold_shift_of_all_cells_V": {"mean": -0.781, "standard_error": 0.069, "cells": 127, "mean_from_the_stack_with_no_layer": -0.507}, "r2SCAN": {"vacuum_step_hafnia_less_silica_eV": -1.193, "slab_gap_eV": 3.938, "highest_filled_state_shares": {"Si": 0.01, "O": 0.74, "Hf": 0.02, "Pb": 0.22, "Sc": 0.01}, "lowest_empty_state_shares": {"Si": 0.01, "O": 0.43, "Hf": 0.09, "Pb": 0.46, "Sc": 0.01}, "threshold_shift_V": -0.347, "largest_force_left_eV_per_angstrom": 0.112, "dopants": {"Pb": {"effective_coordination_number": 3.73, "oxygen_bond_angstrom": 2.417, "share_of_its_oxygens_on_Si": 0.43, "share_of_its_oxygens_on_Hf": 0.7}, "Sc": {"effective_coordination_number": 5.28, "oxygen_bond_angstrom": 2.099, "share_of_its_oxygens_on_Si": 0.3, "share_of_its_oxygens_on_Hf": 0.7}}, "Si_O_Si_bridges": 42, "oxygens_on_one_Si": 12, "O_O_bonds": 0}, "structure_from_the_learned_potentials": {"cell_angstrom": [10.5, 10.5, 30.0], "elements": "Si O Si O O O O Si Si Si O Si Si O O O O O Si O O O Si Si O O Si O O Si Si O Si O O O O O Si O O Si O O O O O Si Si O O O O Si Si O O O O O O Si Si O O O O Si O Si O O O Hf Hf O Hf Hf O Hf Hf O O O O O O O O O Hf Hf Hf O O O O O O O Hf Hf Hf Hf O O O O Hf O O O Hf O O Hf O O O O O Hf O O O O O Hf O O O O Hf O Hf Hf Hf Hf O O O O O Hf Pb O O Pb O Sc Pb Sc O Pb Pb Pb O O O O O", "tags": "11111001000011011001110101010110000100111000010100101100000111001011101122211121121121111122211112121112121211111212221211212212111211111211122111111111111111111", "positions_angstrom": [[5.379, 7.583, 11.061], [0.674, 9.871, 12.333], [1.723, 4.381, 10.757], [8.797, 4.272, 14.953], [7.342, 0.559, 10.106], [4.228, 0.771, 6.202], [3.615, 0.023, 8.556], [10.192, 6.423, 10.322], [8.544, 1.323, 6.318], [1.654, 8.799, 6.822], [7.317, 7.693, 6.299], [6.32, 3.353, 6.354], [7.27, 5.591, 9.972], [4.886, 2.422, 10.337], [10.498, 6.438, 8.743], [6.276, 8.832, 10.604], [8.643, 6.151, 10.609], [3.289, 8.769, 6.653], [4.272, 9.977, 7.171], [5.463, 0.515, 11.946], [3.149, 1.428, 12.544], [6.242, 6.182, 11.092], [1.027, 1.058, 6.033], [5.838, 3.295, 9.339], [3.034, 5.487, 8.219], [7.196, 2.333, 14.278], [7.544, 6.204, 6.942], [0.2, 7.719, 11.102], [8.376, 9.32, 8.182], [8.629, 2.664, 15.029], [5.771, 3.231, 14.323], [3.107, 3.1, 7.328], [0.102, 6.146, 7.163], [7.594, 2.522, 5.769], [7.888, 10.376, 5.902], [0.125, 1.836, 11.885], [9.104, 5.886, 6.634], [1.35, 9.315, 8.364], [4.557, 1.846, 11.876], [9.806, 10.481, 10.056], [0.367, 5.163, 11.064], [2.081, 4.222, 7.863], [1.308, 1.248, 7.639], [0.946, 4.78, 6.856], [2.177, 1.953, 5.255], [2.127, 3.664, 12.108], [8.712, 1.345, 7.962], [6.727, 10.197, 11.356], [7.343, 9.203, 6.902], [6.665, 4.953, 6.361], [5.903, 4.815, 14.543], [1.139, 9.95, 5.775], [7.626, 9.847, 12.643], [3.935, 5.795, 9.476], [8.544, 0.18, 9.086], [5.803, 9.532, 7.294], [6.145, 2.661, 7.832], [0.892, 7.412, 6.514], [7.179, 6.339, 8.52], [7.249, 3.944, 9.928], [1.559, 3.673, 9.314], [0.397, 0.452, 11.144], [2.012, 0.276, 8.75], [4.918, 3.121, 5.517], [3.001, 5.428, 10.752], [10.025, 1.533, 5.673], [1.759, 0.657, 10.261], [0.662, 8.249, 12.586], [5.102, 4.733, 9.187], [3.613, 2.255, 6.028], [4.396, 7.303, 9.763], [10.075, 7.815, 13.73], [2.165, 9.642, 22.896], [9.171, 7.971, 24.026], [0.432, 5.534, 22.418], [0.523, 6.086, 20.469], [9.096, 2.633, 21.826], [0.12, 4.263, 19.264], [9.181, 4.545, 22.924], [1.422, 2.203, 13.366], [5.901, 7.632, 20.036], [7.422, 6.726, 24.154], [2.483, 9.6, 20.008], [7.488, 1.19, 21.606], [5.67, 1.579, 23.601], [1.838, 3.808, 14.641], [5.077, 9.412, 19.943], [5.131, 3.066, 12.827], [4.937, 7.756, 15.526], [2.205, 1.693, 19.879], [3.912, 0.243, 23.433], [7.414, 0.243, 23.445], [5.669, 7.979, 24.02], [3.879, 6.414, 20.456], [3.951, 1.134, 21.646], [0.224, 0.418, 17.918], [7.688, 8.53, 19.576], [3.924, 9.165, 24.736], [0.147, 8.663, 20.001], [9.172, 1.575, 23.616], [4.055, 0.545, 19.634], [0.801, 0.15, 19.788], [1.9, 4.592, 16.534], [3.932, 5.538, 22.416], [3.933, 3.665, 21.322], [2.171, 1.579, 23.599], [10.442, 3.667, 17.27], [2.16, 7.072, 22.22], [0.383, 1.765, 16.493], [10.049, 2.044, 14.504], [7.033, 4.761, 17.272], [2.287, 2.456, 16.953], [2.258, 2.623, 21.798], [5.682, 4.551, 22.913], [5.529, 1.958, 19.729], [0.411, 0.241, 23.444], [5.662, 7.071, 22.214], [3.922, 6.724, 24.157], [3.985, 10.47, 17.568], [0.417, 9.161, 24.745], [1.733, 0.926, 15.022], [3.884, 8.369, 17.176], [7.411, 9.164, 24.745], [4.835, 2.531, 15.444], [2.181, 4.549, 22.915], [0.422, 6.72, 24.163], [7.41, 3.662, 21.388], [7.437, 5.535, 22.416], [0.487, 3.638, 21.296], [1.973, 4.586, 18.682], [9.352, 2.6, 19.713], [5.671, 9.644, 22.884], [3.545, 1.102, 15.89], [7.372, 6.169, 20.513], [8.82, 5.298, 16.718], [9.086, 7.287, 20.093], [5.73, 2.619, 21.793], [2.168, 7.974, 24.025], [0.477, 6.013, 16.22], [2.111, 7.747, 13.085], [0.266, 1.009, 21.562], [9.175, 7.068, 22.218], [9.165, 9.638, 22.899], [2.053, 7.582, 20.125], [7.667, 1.269, 18.903], [7.911, 6.803, 15.767], [4.781, 7.774, 12.52], [6.898, 10.203, 14.673], [9.386, 5.806, 18.663], [5.836, 5.998, 16.246], [0.336, 8.205, 15.986], [3.749, 8.62, 14.053], [8.65, 1.904, 16.475], [4.289, 4.656, 18.829], [3.31, 5.308, 13.37], [8.217, 6.405, 13.564], [3.743, 5.346, 16.542], [2.534, 8.727, 15.741], [5.341, 7.139, 18.152], [4.6, 10.369, 14.655], [2.447, 7.5, 18.225]]}, "structure_after_r2SCAN": {"cell_angstrom": [10.5, 10.5, 30.0], "elements": "Si O Si O O O O Si Si Si O Si Si O O O O O Si O O O Si Si O O Si O O Si Si O Si O O O O O Si O O Si O O O O O Si Si O O O O Si Si O O O O O O Si Si O O O O Si O Si O O O Hf Hf O Hf Hf O Hf Hf O O O O O O O O O Hf Hf Hf O O O O O O O Hf Hf Hf Hf O O O O Hf O O O Hf O O Hf O O O O O Hf O O O O O Hf O O O O Hf O Hf Hf Hf Hf O O O O O Hf Pb O O Pb O Sc Pb Sc O Pb Pb Pb O O O O O", "tags": "11111001000011011001110101010110000100111000010100101100000111001011101122211121121121111122211112121112121211111212221211212212111211111211122111111111111111111", "positions_angstrom": [[5.458, 7.538, 11.039], [0.701, 9.916, 12.323], [1.753, 4.381, 10.77], [9.058, 4.241, 14.954], [7.346, 0.544, 10.106], [4.228, 0.771, 6.202], [3.615, 0.023, 8.556], [10.244, 6.439, 10.326], [8.544, 1.323, 6.318], [1.654, 8.799, 6.822], [7.317, 7.693, 6.299], [6.32, 3.353, 6.354], [7.33, 5.586, 9.962], [4.978, 2.412, 10.364], [10.498, 6.438, 8.743], [6.393, 8.76, 10.594], [8.689, 6.176, 10.598], [3.289, 8.769, 6.653], [4.272, 9.977, 7.171], [5.472, 0.404, 11.902], [3.246, 1.435, 12.526], [6.285, 6.122, 11.087], [1.027, 1.058, 6.033], [5.882, 3.293, 9.338], [3.034, 5.487, 8.219], [7.414, 2.312, 14.308], [7.544, 6.204, 6.942], [0.292, 7.736, 11.079], [8.376, 9.32, 8.182], [8.834, 2.639, 15.062], [6.006, 3.214, 14.319], [3.107, 3.1, 7.328], [0.102, 6.146, 7.163], [7.594, 2.522, 5.769], [7.888, 10.376, 5.902], [0.184, 1.882, 11.896], [9.104, 5.886, 6.634], [1.35, 9.315, 8.364], [4.673, 1.801, 11.882], [9.81, 10.516, 10.061], [0.405, 5.178, 11.083], [2.081, 4.222, 7.863], [1.308, 1.248, 7.639], [0.946, 4.78, 6.856], [2.177, 1.953, 5.255], [2.186, 3.673, 12.115], [8.712, 1.345, 7.962], [6.781, 10.142, 11.35], [7.343, 9.203, 6.902], [6.665, 4.953, 6.361], [6.169, 4.807, 14.469], [1.139, 9.95, 5.775], [7.69, 9.834, 12.638], [3.958, 5.785, 9.462], [8.544, 0.18, 9.086], [5.803, 9.532, 7.294], [6.145, 2.661, 7.832], [0.892, 7.412, 6.514], [7.179, 6.339, 8.52], [7.305, 3.943, 9.893], [1.571, 3.684, 9.322], [0.407, 0.499, 11.139], [2.012, 0.276, 8.75], [4.918, 3.121, 5.517], [3.028, 5.436, 10.747], [10.025, 1.533, 5.673], [1.767, 0.683, 10.253], [0.769, 8.294, 12.55], [5.104, 4.703, 9.186], [3.613, 2.255, 6.028], [4.456, 7.282, 9.753], [10.224, 7.806, 13.703], [2.553, 9.695, 22.849], [9.559, 8.024, 23.979], [0.82, 5.587, 22.371], [0.886, 6.141, 20.418], [9.479, 2.683, 21.783], [0.47, 4.319, 19.223], [9.568, 4.597, 22.876], [1.545, 2.184, 13.36], [6.266, 7.668, 19.96], [7.809, 6.778, 24.107], [2.856, 9.648, 19.964], [7.873, 1.238, 21.566], [6.057, 1.631, 23.553], [2.039, 3.764, 14.645], [5.458, 9.45, 19.919], [5.315, 2.971, 12.855], [5.264, 7.857, 15.438], [2.586, 1.733, 19.836], [4.3, 0.296, 23.386], [7.801, 0.295, 23.398], [6.056, 8.032, 23.973], [4.268, 6.463, 20.407], [4.334, 1.177, 21.598], [0.545, 0.445, 17.902], [8.052, 8.563, 19.474], [4.311, 9.218, 24.689], [0.514, 8.734, 20.006], [9.559, 1.627, 23.569], [4.428, 0.577, 19.591], [1.168, 0.201, 19.759], [2.187, 4.638, 16.489], [4.319, 5.59, 22.369], [4.318, 3.718, 21.27], [2.558, 1.631, 23.551], [10.742, 3.724, 17.248], [2.548, 7.125, 22.172], [0.645, 1.8, 16.498], [10.228, 1.968, 14.538], [7.281, 4.824, 17.25], [2.552, 2.497, 16.949], [2.644, 2.672, 21.749], [6.07, 4.604, 22.866], [5.9, 1.992, 19.681], [0.798, 0.293, 23.396], [6.05, 7.124, 22.167], [4.309, 6.776, 24.11], [4.276, 10.489, 17.52], [0.805, 9.213, 24.698], [1.964, 0.932, 15.04], [4.184, 8.39, 17.113], [7.798, 9.216, 24.698], [5.086, 2.582, 15.49], [2.568, 4.601, 22.868], [0.81, 6.773, 24.116], [7.797, 3.713, 21.343], [7.824, 5.588, 22.369], [0.87, 3.694, 21.254], [2.308, 4.628, 18.621], [9.733, 2.623, 19.676], [6.058, 9.696, 22.837], [3.781, 1.16, 15.891], [7.752, 6.23, 20.472], [9.08, 5.314, 16.705], [9.454, 7.348, 20.038], [6.117, 2.662, 21.738], [2.555, 8.027, 23.978], [0.749, 6.038, 16.153], [2.242, 7.865, 13.038], [0.656, 1.067, 21.525], [9.562, 7.12, 22.171], [9.553, 9.691, 22.852], [2.416, 7.644, 20.098], [8.046, 1.26, 18.854], [8.175, 6.791, 15.701], [4.873, 7.726, 12.501], [7.034, 10.056, 14.702], [9.724, 5.858, 18.611], [6.12, 6.045, 16.153], [0.567, 8.216, 15.902], [3.913, 8.678, 13.997], [8.885, 1.984, 16.555], [4.637, 4.707, 18.747], [3.494, 5.301, 13.313], [8.481, 6.239, 13.523], [4.021, 5.426, 16.44], [2.788, 8.653, 15.711], [5.661, 7.192, 18.077], [4.777, 10.427, 14.613], [2.793, 7.516, 18.21]]}, "run_times": ["melt and quench of 2 cells with the learned potential PET-MAD, 64 runs (161 atoms): 2,574 to 8,389 s each on 4 vCPUs (AMD EPYC, Intel Xeon).", "r²SCAN relaxation, 128 runs (161 atoms): 114 to 1,259 s each on 16 vCPUs (AMD EPYC, Intel Xeon).", "HSE06 single point, 4 runs (161 atoms): 429 to 962 s each on 16 vCPUs (AMD EPYC, Intel Xeon)."]}